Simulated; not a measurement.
{"step": "Ti(CH3)2* + H* → Ti(CH3)* + CH4*", "face": "TiN(100)", "about": "Part of a network of reactions for the thermal atomic layer deposition of TiN on itself. The slab was cut from the crystal at rev-vdW-DF2's lattice (a = 4.230 Å), and is 6.4 Å thick, with its lowest 50% of atoms held and N and Ti outermost. In rev-vdW-DF2 it had the lowest surface energy of 6 endings with the film's own formula, of 6 low-index faces that aren't polar, each in its smallest cell. In rev-vdW-DF2's tests of this slab with Cl, CO and an adatom, a finer k-mesh than the energies' moved an energy of adsorption by up to 0.03 eV (1.4%), a wider cell (where the site was the same) by 0.010 eV (0.5%), and more held layers by 0.12 eV (6.2%), where the percentages are of those energies' mean size. Its low work function can bring the program's warning of density in the vacuum, but 7.5 Å more vacuum moved the energies of NH₃, NH₂ and Br by under 0.001 eV (0.1% of their binding). Vibrations are taken on a rigid slab, so by the reduced mass the stretch of a bond to one of its N, other than H's, can be a quarter or more too low.", "method": "Plane-wave PAW DFT in our DFT code. rev-vdW-DF2 made the structures and vibrations, from starts that learned potentials proposed, and r²SCAN+rVV10, optB88-vdW and RPBE are single points on those structures. optB88-vdW is close kin to rev-vdW-DF2, so their agreement shows little, and RPBE has no dispersion, so it binds large fragments too weakly. A star marks what is adsorbed. Each fragment is alone in its cell on a clean face, where a film that grows is crowded and rough. Energies are electronic, with no zero-point energy unless they say so. The slab is Ti48N48, with its lowest 48 atoms held, in a cell of 1.07 nm² by 25 Å, with a dipole correction. Its k-mesh is 2×2 shifted for structures and 3×3 for energies, which are extrapolated from a Gaussian smearing of 0.2 eV. Each energy had a search for lower electronic states. rev-vdW-DF2's also tested for a magnet, and the other methods have spin only where it found one. Wavenumbers are with the slab held still, so by the reduced mass the stretch of a bond to one of its atoms is too low, by up to about half where that atom is much the lighter. Reactants and products are each at their lowest found, and apart, from runs that aren't among those timed here. Atoms count as bonded within 1.22 times the sum of their covalent radii plus 0.1 Å, and hollows of different stacking aren't told apart.", "search": "The learned potential PET-MAD began 18 scans and 40 guesses with the bonds half made, and refined the lowest, which it also tried at 24 other places. Another learned potential climbed from 32 copies of the lowest tops. DFT tried 2 of the lowest paths, and a lower one may exist. Moves between sites and conformers are taken to be faster than the step. One calculator jumped between all these structures, which is the likely cause of any warning on its trajectory's energy.", "known_errors": ["Against 15 barriers of small molecules on Ru, Rh, Ir and NiAl, derived from measurements (three are those of functionals that match molecular beams, one of them RPBE), the mean absolute error was 0.41 eV (46% of the mean size) in rev-vdW-DF2, 0.50 (55%) in r²SCAN+rVV10, 0.35 (39%) in optB88-vdW and 0.16 (18%) in RPBE. On average rev-vdW-DF2 put the 7 from the gas 0.56 eV (77%) too low, the 5 splittings on the surface 0.29 eV (31%) too low and the 3 recombinations 0.28 eV (22%) too high. In rev-vdW-DF2, 29 differences between them of over 0.2 eV (0.87 on average) were 58% off, and 86% had the right sign. So rev-vdW-DF2 missed our pass mark (0.2 eV and 25%, with differences under 50% off and 85% right in sign). RPBE met it. Trends between faces are barely tested. No measured case had a halogen, a precursor or a large ligand, or was on Mo or a silicide.", "In all 26 whole reactions that were checked against tabulated enthalpies (of metal halides, carbonyls and RuO₄), all four methods put the way from the gaseous precursor to the film too far uphill, by a mean 1.6 to 1.9 eV a molecule (47% to 57% of the mean size). Their spread doesn't show this error, and how it's shared among the steps is unknown.", "A random 162 steps were searched again on PET-MAD alone, about three times as hard and from another seed. In rev-vdW-DF2 its top was over 0.1 eV lower (about 14% of a typical barrier) in 24, and that much higher in 11. Only 10 of the lower ones were converged saddles that lead to the products, and those were at most 0.5 eV lower.", "As a test of the program alone, VASP made r²SCAN+rVV10 single points on the same structures for 1099 steps of smaller fragments without spin. Its barriers differed from our DFT code's by a mean 0.004 eV (0.6% of their mean size), and by at most 0.03."], "outcome": "On the lowest proposed path DFT couldn't converge this step's saddle, so the barrier is only an estimate, which may be too high or too low. The top is no stationary point: DFT relaxed it with its reacting coordinates held where PET-MAD's path was highest, and with springs on any other bond within the adsorbate that was about to part. ", "reaction_energy_eV": {"rev-vdW-DF2": 0.35, "r²SCAN+rVV10": 0.55, "optB88-vdW": 0.41, "RPBE": 0.12, "range": "0.43 eV, 120% of their mean size (0.20 eV without RPBE)", "signs": "agree"}, "in_rev-vdW-DF2": {"apart": {"Ti(CH3)2*": "Ti to 1 N and 4 Ti; C to 1 Ti (×2)", "H*": "H to 1 Ti", "Ti(CH3)*": "Ti to 1 N and 4 Ti; C to 1 Ti", "CH4*": "no bond to the slab"}, "at_the_top": {"bonds_to_the_slab_Å": {"Ti1–N(s)": [1.87], "Ti1–Ti(s)": [2.86, 2.88, 2.96, 2.97], "C6–Ti(s)": [2.48]}, "own_bonds_Å": {"Ti1–C6": 2.08}, "bader_charge_e": 0.24, "bader_charges_e": {"Ti1": 0.88, "C2": -0.02, "C6": -0.55}, "work_function_eV": {"clean": 3.17, "with_it": 3.08}, "d_band_centre_of_the_bonded_atoms_when_clean_eV": 0.79, "moment_of_the_cell_μB": 0.61, "largest_move_of_a_slab_atom_Å": 0.13, "wavenumbers_cm-1": "99i 78i 34 65 70 102 106 117 141 234 254 313 333 476 492 1081 1273 1279 1283 1356 1378 1489 1501 2738 2856 2919 3009 3016 3049 3085", "structure_Å": "Ti1 0.00 0.00 1.84; C2 3.28 0.77 3.54; H3 2.71 -0.04 3.06; H4 4.35 0.58 3.40; H5 3.05 0.81 4.61; C6 -0.37 1.96 2.43; H7 -0.62 3.02 2.28; H8 0.54 1.92 3.06; H9 -1.23 1.50 2.98; H10 3.02 1.72 3.06; Ti(s) -2.10 -0.47 -0.08; Ti(s) -0.37 2.11 -0.05; Ti(s) 2.20 0.39 -0.10; Ti(s) 0.49 -2.19 -0.11; N(s) 0.06 -0.05 -0.02"}}, "notes": ["Another path has a saddle in rev-vdW-DF2, at +0.67 eV from this top."], "notes_on_the_results": {"doubts": ["The minimum just before the top, with the reactants side by side, lies 0.91 eV below them apart, so the barrier from there is that much higher."]}, "run_times": ["a search for a fragment's poses with the learned potential PET-MAD (105 atoms): 578 s on 16 vCPUs (Intel Xeon).", "a search for a step's saddles with the learned potential PET-MAD (106 atoms): 2,179 s on 16 vCPUs (AMD EPYC).", "rev-vdW-DF2 search for a saddle and its ends in our DFT code, with the learned potential PET-MAD choosing the steps (106 atoms): 9,515 s on 16 vCPUs (Intel Xeon).", "rev-vdW-DF2 relaxation of a slab in our DFT code (96 atoms): 72 s on 16 vCPUs (Intel Xeon).", "rev-vdW-DF2 single point on a slab in our DFT code, with a search for lower electronic states, 2 runs (96 atoms): 53 to 339 s each on 16 vCPUs (AMD EPYC, Intel Xeon).", "r²SCAN+rVV10 single point on a slab in our DFT code, with a search for lower electronic states (96 atoms): 141 s on 16 vCPUs (AMD EPYC).", "optB88-vdW single point on a slab in our DFT code, with a search for lower electronic states (96 atoms): 53 s on 16 vCPUs (AMD EPYC).", "RPBE single point on a slab in our DFT code, with a search for lower electronic states (96 atoms): 125 s on 16 vCPUs (Intel Xeon).", "searches for saddles and their ends with a learned potential, and not DFT (106 atoms): 22 s on one shared H100.", "rev-vdW-DF2 single point on a slab in our DFT code, with a search for lower electronic states (106 atoms): 387 s on 32 vCPUs (AMD EPYC).", "r²SCAN+rVV10 single point on a slab in our DFT code, with a search for lower electronic states (106 atoms): 2,460 s on 32 vCPUs (Intel Xeon).", "optB88-vdW single point on a slab in our DFT code, with a search for lower electronic states (106 atoms): 365 s on 32 vCPUs (AMD EPYC).", "RPBE single point on a slab in our DFT code, with a search for lower electronic states (106 atoms): 209 s on 32 vCPUs (AMD EPYC).", "rev-vdW-DF2 force constants of an adsorbate by finite differences in our DFT code, 2 runs (106 atoms): 1,856 to 2,886 s each on 16 vCPUs (Intel Xeon)."]}